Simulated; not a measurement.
{"formula": "InPTe4", "space_group": "P-42c", "property": "electric field gradients and quadrupole couplings", "method": {"name": "r²SCAN+rVV10", "program": "dft", "known_error": "In our tests on 74 crystals, 83 quadrupole couplings of various elements lay typically 10% from the measured ones, and within 25% four times in five, though small ones can be far off."}, "notes": ["The gradients are for atoms at rest. Vzz is the tensor's principal value of largest size. A coupling is the size of eQVzz/h, for the isotope's tabulated quadrupole moment Q (Stone, IAEA, INDC(NDS)-0833, 2021).", "Spin–orbit coupling is left out, which can move the gradients at and beside In and Te. In our tests it moved some heavy elements' by next to nothing, and Bi's in Bi₂Se₃ by over half.", "The remaining notes are on the crystal's structure and ground state.", "Without spin–orbit coupling, a narrow gap in r²SCAN+rVV10 of a compound of Sb, Te, Hg or Tl can be too wide as well as too narrow."], "values": {"sites": {"In": {"Vzz_1e21_V_per_m2": -6.02, "asymmetry": 0.51, "Vzz_axis": "at right angles to c", "isotope": "115In", "quadrupole_coupling_size_MHz": 112, "highest_NQR_line_MHz": 18.3}, "P": {"Vzz_1e21_V_per_m2": 0.46, "asymmetry": 0.74}, "Te": {"Vzz_1e21_V_per_m2": 70.8, "asymmetry": 0.6}}}, "structure": {"cell": {"a": 6.97, "c": 9.162}, "sites": [["In", "2a", 0, 0, 0.25], ["P", "2b", 0.5, 0, 0.25], ["Te", "8n", 0.1906, 0.2786, 0.5885]], "relaxed_in": "r²SCAN+rVV10", "starting_structure": "a guess, made by putting other elements into a structure that a learned potential had relaxed, and scaling its cell"}, "ground_state": {"method": "r²SCAN+rVV10", "program": "dft", "energy_above_hull_meV_per_atom": 132, "magnetic_order": "none"}, "notes_on_the_results": {"notes": ["By Löwdin's projections, In's p orbital along the axis of Vzz holds 0.61 electrons, and the two across it 0.58 each on average. These counts move charge from anions to cations, so they compare only between sites with like neighbours, and to about 0.03 electron. In our tests an imbalance of under 0.2 electron followed the gradient poorly.", "The remaining notes are on the crystal's structure and ground state.", "Another structure of this formula, one built by analogy with a form of InPS₄, in space group I-4, lies 15 meV per atom below the crystal."]}, "run_times": {"this_property": ["r²SCAN+rVV10 single point with electric field gradients (12 atoms, 96 k-points): 36 s on 4 vCPUs (AMD EPYC).", "r²SCAN+rVV10 single point (12 atoms, 96 k-points): 52 s on 4 vCPUs (AMD EPYC).", "Together these used 5.9 vCPU-minutes."]}}